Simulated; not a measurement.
{"formula": "TlCu3Se2", "space_group": "C2/m", "property": "electric field gradients and quadrupole couplings", "method": {"name": "r²SCAN", "program": "dft", "known_error": "In our tests on 74 crystals, 83 quadrupole couplings of various elements lay typically 10% from the measured ones, and within 25% four times in five, though small ones can be far off."}, "notes": ["The gradients are for atoms at rest. Vzz is the tensor's principal value of largest size. A coupling is the size of eQVzz/h, for the isotope's tabulated quadrupole moment Q (Stone, IAEA, INDC(NDS)-0833, 2021). A site's number counts its element's sites in the structure's order.", "Spin–orbit coupling is left out, which can move the gradients at and beside Tl. In our tests it moved some heavy elements' by next to nothing, and Bi's in Bi₂Se₃ by over half.", "We haven't compared a gradient at Tl with measurement, so the known error doesn't cover it.", "The remaining notes are on the crystal's structure and ground state.", "The ground state's two gaps alone don't show whether spin–orbit coupling has inverted the bands.", "r²SCAN puts Cu's and Ag's filled d levels too high, so such a compound's gap is typically 0.6 to 1.1 eV too narrow, and can close.", "With spin–orbit coupling a gap in r²SCAN is usually too narrow, unless the bands are inverted, so it needn't be nearer the real one than the gap without."], "caution": "Some of these results are doubtful; see the notes after them.", "structure": {"cell": {"a": 14.901, "b": 3.908, "c": 8.649, "beta": 110.33}, "sites": [["Tl", "4i", 0.1386, 0, 0.0481], ["Cu", "4i", 0.057, 0, 0.4111], ["Cu", "4i", 0.3127, 0, 0.5472], ["Cu", "4i", 0.4195, 0, 0.3754], ["Se", "4i", 0.1925, 0, 0.674], ["Se", "4i", 0.4732, 0, 0.774]], "relaxed_in": "r²SCAN", "starting_structure": "a calculated one from the Materials Project"}, "values": {"sites": {"Tl": {"Vzz_1e21_V_per_m2": -1.62, "asymmetry": 0.75}, "Cu1": {"Vzz_1e21_V_per_m2": 4.55, "asymmetry": 0.4, "Vzz_axis": "at 74° to its shortest bond (to Se)", "isotope": "63Cu", "quadrupole_coupling_size_MHz": 24.2, "highest_NQR_line_MHz": 12.4}, "Cu2": {"Vzz_1e21_V_per_m2": -2.17, "asymmetry": 0.84, "Vzz_axis": "at 20° to its shortest bond (to Se)", "isotope": "63Cu", "quadrupole_coupling_size_MHz": 11.6, "highest_NQR_line_MHz": 6.42}, "Cu3": {"Vzz_1e21_V_per_m2": 4.25, "asymmetry": 0.2, "Vzz_axis": "at 78° to its shortest bond (to Se)", "isotope": "63Cu", "quadrupole_coupling_size_MHz": 22.6, "highest_NQR_line_MHz": 11.4}, "Se1": {"Vzz_1e21_V_per_m2": 6.48, "asymmetry": 0.2}, "Se2": {"Vzz_1e21_V_per_m2": 9.05, "asymmetry": 0.57}}}, "ground_state": {"method": "r²SCAN", "program": "dft", "energy_above_hull_meV_per_atom": 20, "magnetic_order": "none"}, "notes_on_the_results": {"notes": ["By Löwdin's projections, Cu1's d orbitals hold 9.81 electrons, and dxy + dx²−y² − (dxz + dyz)/2 − dz² is −0.02, with z along the axis of Vzz; Cu2's d orbitals hold 9.83 electrons, and dxy + dx²−y² − (dxz + dyz)/2 − dz² is +0.04, with z along the axis of Vzz; Cu3's d orbitals hold 9.80 electrons, and dxy + dx²−y² − (dxz + dyz)/2 − dz² is −0.01, with z along the axis of Vzz. These counts move charge from anions to cations, so they compare only between sites with like neighbours, and to about 0.03 electron. A positive imbalance makes Vzz more positive, but uneven p orbitals, which aren't counted, often outweigh it.", "Where the asymmetry is near 1, Vzz's sign and axis say little."]}, "run_times": {"this_property": ["r²SCAN single point with electric field gradients (12 atoms, 200 k-points): 33 s on 4 vCPUs (AMD EPYC).", "r²SCAN single point (12 atoms, 200 k-points): 44 s on 4 vCPUs (AMD EPYC).", "Together these used 5.1 vCPU-minutes."]}}